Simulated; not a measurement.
{"material": "P6₃/mmc Er(10-10) on C2/m CoGe(001)", "family": "joints between two conductors", "design": {"substrate": "CoGe", "film": "Er", "fit": 1}, "method": "One abrupt interface between two stoichiometric slabs in vacuum, at 0 K, with the film strained to the substrate. Indices are on the axes of each space group's standard setting. Each crystal was relaxed beforehand in r²SCAN+rVV10 in VASP. The learned potential PET-MAD ranked its faces and endings, and with D3 chose the arrangement, and but for magnetic metals and some other magnets set the film's thinning and inner displacements and each slab's far face, which DFT holds as they are. r²SCAN+rVV10 in our DFT code (PAW, 480 eV, dipole correction) relaxed up to 6 Å on each side of the interface, and the same atoms of each slab alone, for up to three pairs of endings. The values are those of the pair with the highest work of separation less the cost of its two cuts, which is the potential's less what the bare slabs gain in DFT.", "check_against_measurements": {"summary": "The works were compared with published values for 30 pairs. The 6 pairs of solid elements, whose values rest on estimated surface energies, were 0.27 J/m² off (root mean square), but the 24 of a metal on a carbide, nitride or boride, mostly measured as liquid drops and then raised by 28% (the median by which the solid metals' calculated surface energies exceed their liquids' measured surface tensions), were 1.3 J/m² too high on average, and their differences hardly beat predicting none (1.15 against 1.26 J/m²). The work functions of 41 faces, nearly all of elements, were 0.31 eV off, and 0.11 eV too low on average. Works between other compounds, and the distance, are unchecked. About a fifth of the library was added after this comparison: most of its magnets, ordered alloys and semimetals, every crystal of over 24 atoms, and those with Pr, Nd or a noble gas.", "properties": {"work of separation": {"bar": "missed, with an error in a change of 1.18 J/m², against a bar of 0.45 and 1.44 for predicting no change", "least_change_taken_as_resolved": "1.45 J/m²"}, "contact potential": {"bar": "missed, with an error in a change of 0.41 eV, against a bar of 0.30 and 0.82 for predicting no change", "least_change_taken_as_resolved": "0.45 eV"}}}, "known_limit": "Where our DFT code holds a lanthanide's 4f shell in the core, it uses pslibrary's PAW files with an added f projector. That projector was set by agreement with VASP, so a repeat in VASP isn't wholly independent.", "warnings": ["The 4f electrons of Er are held in the core, as for a trivalent atom, by pslibrary's PAW files with an added f projector that was set by agreement with VASP.", "Nothing tests how far the two crystals would react in time, or whether this interface could be grown. Other faces, endings or oxygen contents can give very different values."], "substrate": {"formula": "CoGe", "space_group": "C2/m", "lattice_lengths_A": [11.555, 3.704, 4.861], "face": "(001)", "cells_in_the_ending": 1, "outer_planes_before_relaxing": "Co, Ge at 0.9 Å, CoGe at 1.5 Å, Co at 2.4 Å", "on_the_relaxed_bare_face": "each element's outermost atom lies at a depth of 0.0 Å for Co and 0.8 Å for Ge", "bare_work_function_eV": 3.95}, "film": {"formula": "Er", "space_group": "P6_3/mmc", "lattice_lengths_A": [3.568, 3.568, 5.516], "face": "(10-10)", "cells_in_the_ending": 1, "outer_planes_before_relaxing": "Er, Er at 1.0 Å", "note": "The lattice lengths are the unstrained crystal's, and the bare levels the strained film's.", "bare_work_function_eV": 3.48}, "fit": "2 cells of Er(10-10) on 2 of CoGe(001), with [1-210] along [010], in 42.8 Å² and 64 atoms; the film is strained by +4.7% and +3.8% in the plane and −3.0% along its normal", "values": {"work_of_separation_J_per_m2": 4.06, "shortest_distance_across_A": 2.51, "contact_potential_eV": -0.48}, "standard_errors": {}, "definitions": {"work_of_separation_J_per_m2": "The energy to part the interface into two relaxed slabs, with the film still strained.", "shortest_distance_across_A": "The shortest distance between an atom of the substrate and one of the film.", "contact_potential_eV": "The film's work function less the substrate's, on the bare faces that join."}, "search": ["the learned potential PET-MAD, with D3's dispersion, relaxed 30 placings of 3 pairs of endings, and has a work of separation of 3.88 J/m² for this one", "CoGe ends, before relaxing and in one cell of its face, in Co, Ge at 0.9 Å, CoGe at 1.5 Å, Co at 2.4 Å", "Er ends, before relaxing and in one cell of its face, in Er, Er at 1.0 Å", "the potential has no spin, and was given Y in place of Er"], "other_endings": ["in the same DFT with CoGe ending in CoGe, Ge at 0.7 Å, Co at 1.6 Å, Ge at 2.4 Å, which ranks 0.73 J/m² behind: contact potential −0.84 eV and work of separation 3.52 J/m², with a bare work function of 4.31 eV for CoGe and Er–Co nearest across (its joined cell's furthest atom, of Co, moved 0.41 Å)", "in the same DFT with CoGe ending in Ge, CoGe at 0.6 Å, Co at 1.5 Å, CoGe at 2.5 Å, which ranks 0.78 J/m² behind: contact potential −1.19 eV and work of separation 3.28 J/m², with a bare work function of 4.67 eV for CoGe and Er–Ge nearest across (its joined cell's furthest atom, of Ge, moved 0.71 Å)"], "bonding": "shortest distance across 2.51 Å (Er–Co, the film's atom first); contacts within 1.17 times their covalent radii and 0.7 Å of both atoms' shortest: Er–Co 21.0 per nm² at 2.51–3.21 Å, Er–Ge 21.0 per nm² at 2.78–3.31 Å", "structure": {"cell_A": [[3.704, 0.0, 0.0], [0.0, 11.555, 0.0], [0.0, 0.0, 38.4]], "symbols": "Ge Ge Co Co Co Ge Ge Co Ge Ge Co Co Co Ge Ge Co Ge Ge Co Co Co Ge Ge Co Ge Ge Co Co Co Ge Ge Co Ge Ge Co Co Co Ge Ge Co Ge Ge Co Co Co Ge Ge Co Er Er Er Er Er Er Er Er Er Er Er Er Er Er Er Er", "substrate_atoms": 48, "positions_from_the_learned_potential_A": [[3.7, 0.1, 6.76], [1.85, 3.23, 7.33], [3.7, 4.59, 7.51], [3.7, 2.03, 8.06], [1.85, 5.39, 9.12], [1.85, 1.05, 9.17], [3.7, 3.91, 9.77], [3.7, 1.65, 10.55], [1.85, 5.14, 11.49], [1.85, 2.2, 11.94], [0.0, 3.62, 12.15], [0.0, 1.21, 12.99], [1.85, 4.58, 13.82], [1.85, 0.23, 14.03], [0.0, 3.08, 14.51], [0.0, 0.8, 15.39], [1.85, 4.28, 16.31], [1.85, 1.33, 16.76], [0.0, 2.78, 16.94], [3.7, 0.35, 17.8], [1.85, 3.8, 18.73], [0.0, 5.32, 18.89], [3.7, 2.22, 19.26], [0.0, 0.06, 20.22], [1.85, 5.88, 6.76], [3.7, 9.01, 7.33], [1.85, 10.37, 7.51], [1.85, 7.81, 8.06], [3.7, 11.17, 9.12], [3.7, 6.82, 9.17], [1.85, 9.69, 9.77], [1.85, 7.43, 10.55], [3.7, 10.92, 11.49], [0.0, 7.97, 11.94], [1.85, 9.4, 12.15], [1.85, 6.99, 12.99], [0.0, 10.36, 13.82], [0.0, 6.01, 14.03], [1.85, 8.86, 14.51], [1.85, 6.56, 15.38], [0.0, 10.08, 16.22], [0.0, 7.15, 16.73], [1.86, 8.58, 16.89], [1.85, 6.18, 17.78], [0.0, 9.53, 18.51], [1.85, 10.92, 19.0], [1.85, 8.06, 19.24], [1.86, 5.91, 20.26], [3.7, 0.88, 31.64], [1.85, 3.77, 30.64], [1.85, 0.88, 28.64], [0.0, 3.77, 27.65], [3.7, 0.88, 25.39], [1.85, 3.73, 24.56], [1.86, 0.93, 21.9], [0.0, 4.06, 21.43], [3.7, 6.66, 31.64], [1.85, 9.54, 30.64], [1.85, 6.66, 28.64], [0.0, 9.55, 27.65], [3.7, 6.65, 25.6], [1.85, 9.56, 24.5], [1.85, 6.69, 22.71], [0.0, 9.22, 21.28]], "relaxed_positions_A": [[3.7, 0.1, 6.76], [1.85, 3.23, 7.33], [3.7, 4.59, 7.51], [3.7, 2.03, 8.06], [1.85, 5.39, 9.12], [1.85, 1.05, 9.17], [3.7, 3.91, 9.77], [3.7, 1.65, 10.55], [1.85, 5.14, 11.49], [1.85, 2.2, 11.94], [0.0, 3.62, 12.15], [0.0, 1.21, 12.99], [1.85, 4.58, 13.82], [1.85, 0.23, 14.03], [0.0, 3.08, 14.51], [0.0, 0.8, 15.41], [1.85, 4.29, 16.31], [1.85, 1.37, 16.75], [0.0, 2.81, 16.97], [3.7, 0.38, 17.83], [1.85, 3.84, 18.82], [0.0, 5.35, 18.87], [3.7, 2.26, 19.3], [0.0, 0.09, 20.26], [1.85, 5.88, 6.76], [3.7, 9.01, 7.33], [1.85, 10.37, 7.51], [1.85, 7.81, 8.06], [3.7, 11.17, 9.12], [3.7, 6.82, 9.17], [1.85, 9.69, 9.77], [1.85, 7.43, 10.55], [3.7, 10.92, 11.49], [0.0, 7.97, 11.94], [1.85, 9.4, 12.15], [1.85, 6.99, 12.99], [0.0, 10.36, 13.82], [0.0, 6.01, 14.03], [1.85, 8.86, 14.51], [1.85, 6.56, 15.37], [0.0, 10.1, 16.23], [0.0, 7.14, 16.7], [1.85, 8.57, 16.87], [1.85, 6.17, 17.77], [0.0, 9.59, 18.53], [1.85, 10.94, 19.11], [1.85, 8.09, 19.17], [1.85, 6.0, 20.27], [3.7, 1.05, 31.27], [1.85, 3.94, 30.27], [1.85, 1.06, 28.27], [0.0, 3.94, 27.28], [3.7, 1.04, 25.15], [1.85, 3.8, 24.38], [1.85, 1.15, 21.78], [0.0, 4.22, 21.4], [3.7, 6.83, 31.27], [1.85, 9.72, 30.27], [1.85, 6.83, 28.27], [0.0, 9.72, 27.28], [3.7, 6.83, 25.33], [1.85, 9.8, 24.24], [1.85, 6.79, 22.65], [0.0, 9.17, 21.21]], "largest_force_eV_per_A": 0.072}, "run_times": ["structure search with the learned potential PET-MAD and D3 (64 atoms): 130 s on 16 vCPUs (AMD EPYC).", "r²SCAN+rVV10 relaxation of a slab in our DFT code, 7 runs (16 to 64 atoms): 31 to 339 s each on 16 vCPUs (AMD EPYC, Intel Xeon).", "r²SCAN+rVV10 single point of a slab in our DFT code, 7 runs (16 to 64 atoms): 23 to 277 s each on 16 vCPUs (AMD EPYC, Intel Xeon)."]}